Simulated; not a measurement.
{"formula": "La4CeTh3N8", "space_group": "R-3m", "property": "Bader charges", "method": {"name": "r²SCAN, with Bader's analysis of the density", "program": "our DFT code", "known_error": "In our tests on over 100 crystals, our DFT code's and VASP's mean charges of an element differed by 0.01 e in the median, and by about 0.3 e at most, in perchlorates, where our DFT code's match a calculation with all the electrons."}, "notes": ["A Bader charge is not an oxidation state: in a salt it's usually smaller, and in an alloy it also counts how the atoms share the space.", "Our own script averages the atoms' charges, and gives any maximum of the density on a bond between two like atoms of a non-metal or metalloid to those atoms.", "Electrons between the atoms, as in an electride, count as an atom's unless the density has a maximum there.", "The values leave out spin–orbit coupling.", "The remaining notes are on the crystal's structure and ground state.", "r²SCAN leaves the 4f electron of trivalent Ce at the Fermi level, which can make an insulator a metal. A partly filled 4f shell has several states in r²SCAN, and a calculation can end in one that is up to 0.1 eV per atom above the lowest.", "r²SCAN can give a metal moments that are too large, or that the real one lacks, and can choose the wrong order."], "values": {"mean_charges_e": {"La": 1.63, "Ce": 1.77, "Th": 2.21, "N": -1.86}, "mean_basin_volumes_Å3": {"La": 20.7, "Ce": 18.6, "Th": 19.6, "N": 15.7}}, "structure": {"cell": {"a": 7.379, "c": 18.148}, "sites": [["La", "3a", 0, 0, 0], ["La", "9e", 0.5, 0, 0], ["Ce", "3b", 0, 0, 0.5], ["Th", "9d", 0.5, 0, 0.5], ["N", "6c", 0, 0, 0.2423], ["N", "18h", 0.1644, 0.8356, 0.0903]], "relaxed_in": "r²SCAN", "starting_structure": "a calculated one from the Alexandria database"}, "ground_state": {"method": "r²SCAN", "program": "our DFT code", "energy_above_hull_meV_per_atom": 0, "magnetic_order": "antiferromagnetic"}, "run_times": {"this_property": ["Our DFT code, r²SCAN single point with Bader charges (32 atoms, 512 k-points, spin-polarised): 3.0 min on 16 vCPUs (Intel Xeon)."]}}